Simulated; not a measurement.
{"formula": "Al2W3O12", "space_group": "Pbcn", "property": "the optical frequencies, with the atoms that move in each", "method": {"name": "lattice dynamics at Γ, starting from the crystal as relaxed in PBE0", "program": "our DFT code", "run_in": "PBE0", "as_run": ["Our DFT code calculated the vibrations at Γ by perturbation theory in PBE0, for the relaxed crystal. The force constants come from a coarser k-mesh than usual, and are corrected by the change that r²SCAN shows between the two."], "in_general": "The harmonic frequencies at the zone centre of the primitive cell are calculated in the ground state's own method and magnetic order, for a metal or an insulator. They leave out the longitudinal shift, anharmonicity and the rest of the zone, so they can't show that a crystal is stable. Against 15 or more crystals' measurements, r²SCAN's and HSE06's highest frequency was typically 2 or 3% off, more if soft. Our DFT code gives the force constants, or VASP the forces on displaced atoms, from which our own scripts take them. The scripts impose the crystal's symmetry and the acoustic sum rule, and find the modes."}, "notes": ["Our DFT code calculated the vibrations at Γ by perturbation theory in PBE0, for the relaxed crystal. The force constants come from a coarser k-mesh than usual, and are corrected by the change that r²SCAN shows between the two."], "structure": {"cell": {"a": 12.703, "b": 9.088, "c": 9.17}, "sites": [["Al", "8d", 0.1184, 0.2502, 0.033], ["W", "4c", 0, 0.5262, 0.25], ["W", "8d", 0.1444, 0.1067, 0.3844], ["O", "8d", 0.0227, 0.1846, 0.4337], ["O", "8d", 0.0681, 0.3624, 0.8755], ["O", "8d", 0.0918, 0.4133, 0.1584], ["O", "8d", 0.1394, 0.0853, 0.9123], ["O", "8d", 0.1649, 0.1414, 0.1969], ["O", "8d", 0.2451, 0.185, 0.4921]], "relaxed_in": "PBE0", "starting_structure": "a calculated one from the Materials Project"}, "values": {"lowest_optical_vibration_at_Γ_in_cm⁻¹": 43, "highest_vibration_at_Γ_without_the_longitudinal_shift_in_cm⁻¹": 1081}, "notes_on_the_results": {"notes": ["Optical vibrations at Γ in cm⁻¹, each with the element that has the largest share of its kinetic energy: 43 (81% O), 57 (55% O), 57 (60% W), 60 (65% W), 66 (66% W), 71 (61% W), 71 (65% W), 72 (50% W), 75 (54% W), 78 (52% W), 78 (64% W), 82 (72% W), 92 (80% O), 92 (53% O), 93 (80% O), 94 (62% W), 94 (54% O), 95 (66% W), 95 (70% W), 102 (63% W), 104 (67% W), 107 (67% O), 110 (68% W), 111 (69% O), 114 (54% W), 115 (73% W), 121 (58% O), 121 (50% W), 124 (75% W), 126 (74% W), 129 (78% W), 131 (60% W), 131 (71% W), 131 (54% W), 134 (66% W), 135 (72% W), 136 (75% W), 152 (78% O), 156 (67% W), 161 (74% O), 162 (61% W), 162 (70% O), 164 (60% W), 164 (96% O), 164 (53% O), 177 (84% O), 185 (71% O), 197 (83% O), 198 (86% O), 198 (76% O), 203 (84% O), 210 (88% O), 211 (81% O), 217 (77% O), 217 (76% O), 225 (90% O), 228 (91% O), 230 (79% O), 230 (84% O), 234 (85% O), 239 (91% O), 242 (91% O), 249 (86% O), 251 (91% O), 254 (90% O), 270 (95% O), 271 (79% O), 278 (96% O), 279 (74% O), 279 (81% O), 280 (73% O), 287 (90% O), 289 (83% O), 289 (81% O), 294 (81% O), 295 (90% O), 295 (77% O), 300 (86% O), 300 (77% O), 301 (85% O), 303 (82% O), 305 (78% O), 305 (79% O), 306 (86% O), 308 (88% O), 309 (85% O), 312 (89% O), 317 (85% O), 318 (87% O), 319 (92% O), 324 (77% O), 326 (82% O), 327 (88% O), 329 (92% O), 337 (91% O), 339 (76% O), 340 (88% O), 340 (83% O), 346 (88% O), 349 (82% O), 351 (91% O), 351 (82% O), 353 (87% O), 355 (75% O), 356 (82% O), 361 (71% O), 362 (92% O), 363 (85% O), 368 (86% O), 370 (69% O), 370 (96% O), 373 (77% O), 375 (85% O), 376 (96% O), 380 (73% O), 382 (94% O), 382 (88% O), 390 (66% O), 394 (84% O), 395 (95% O), 396 (73% O), 397 (87% O), 397 (79% O), 400 (79% O), 401 (93% O), 401 (85% O), 404 (97% O), 407 (81% O), 412 (77% O), 418 (73% Al), 420 (58% Al), 421 (70% Al), 422 (68% Al), 427 (58% Al), 427 (68% Al), 429 (50% Al), 429 (65% Al), 430 (63% Al), 431 (52% O), 434 (49% Al), 435 (61% Al), 438 (49% Al), 444 (47% Al), 452 (52% Al), 458 (54% Al), 465 (72% Al), 468 (73% Al), 470 (65% Al), 470 (51% Al), 473 (70% Al), 500 (67% Al), 511 (71% Al), 514 (70% Al), 846 (89% O), 848 (89% O), 849 (89% O), 851 (89% O), 851 (89% O), 855 (89% O), 858 (89% O), 859 (89% O), 861 (89% O), 863 (89% O), 871 (89% O), 896 (89% O), 899 (90% O), 902 (90% O), 905 (90% O), 906 (90% O), 909 (90% O), 911 (90% O), 912 (90% O), 913 (90% O), 914 (90% O), 917 (91% O), 917 (90% O), 917 (90% O), 919 (90% O), 924 (91% O), 925 (91% O), 927 (90% O), 927 (91% O), 1009 (92% O), 1018 (94% O), 1024 (96% O), 1035 (95% O), 1042 (96% O), 1051 (97% O), 1051 (95% O), 1054 (97% O), 1058 (98% O), 1059 (98% O), 1061 (93% O), 1061 (96% O), 1063 (97% O), 1064 (97% O), 1070 (96% O), 1071 (97% O), 1075 (96% O), 1076 (99% O), 1081 (100% O). In a polar crystal these are the transverse frequencies.", "Each element's frequency in cm⁻¹, if one of its atoms moved in every primitive cell, all in step, with the other atoms held, as a root mean square over sites and directions: Al 413, W 327 and O 590. The root mean square of all the frequencies at Γ, with the three acoustic ones as zero, is 534 cm⁻¹."]}, "run_times": {"this_calculation": ["Our DFT code, PBE0 DFPT Γ-point phonons with their ground state (68 atoms, 4 k-points): 2.7 h on 32 vCPUs (Intel Xeon).", "Our DFT code, r²SCAN DFPT Γ-point phonons with their ground state, 2 runs (68 atoms): 2.1 min (4 k-points) and 8.4 min (8 k-points) on 16 vCPUs.", "Together these used 89 vCPU-hours."]}}